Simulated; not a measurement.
{"formula": "ZrGeO4", "space_group": "I4_1/a", "property": "spin–orbit splittings at the band edges", "method": {"name": "r²SCAN with spin–orbit coupling", "program": "dft", "known_error": "In our tests on 11 semiconductors with no atom heavier than tellurium, r²SCAN's split-off energies were typically 5% under the measured ones (in Carrier and Wei, arXiv:cond-mat/0403409), while its gaps are usually too narrow, and its spin splittings have had only one test against measurement (Sakano et al., arXiv:1205.3005)."}, "notes": ["The bands, and so the gap, were made self-consistent with spin–orbit coupling, with no atom moved.", "The crystal has an inversion, which with time reversal keeps every level twofold, so no band's spins are split.", "Coordinates of k are in the reciprocal axes of the conventional cell.", "The remaining notes are on the crystal's structure and ground state.", "The gap in r²SCAN is typically 20 to 30% too narrow, by our tests."], "structure": {"origin_choice": 2, "cell": {"a": 4.873, "c": 10.594}, "sites": [["Zr", "4a", 0, 0.25, 0.125], ["Ge", "4b", 0, 0.25, 0.625], ["O", "16f", 0.1721, 0.0165, 0.2934]], "relaxed_in": "r²SCAN", "starting_structure": "a measured one from the Crystallography Open Database"}, "values": {"r²SCAN_gap_without_the_coupling_eV": 4.6, "r²SCAN_gap_with_the_coupling_eV": 4.59, "valence_top_at": "Γ", "conduction_bottom_at": "near k = (0.56, 0.14, 0.01)", "valence_spin_splitting_meV": 0, "valence_spin_splitting_coefficient_α_eV_Å": 0, "conduction_spin_splitting_meV": 0, "conduction_spin_splitting_coefficient_α_eV_Å": 0}, "ground_state": {"method": "r²SCAN", "program": "dft", "energy_above_hull_meV_per_atom": 0, "magnetic_order": "none"}, "notes_on_the_results": {"notes": ["Without the coupling, the valence edge at Γ has three levels within 101 meV. With it, the second pair of levels there lies 11 meV lower than the first, and the third 110 meV lower. The closest fit to one threefold level has a split-off energy of 19 meV. That doesn't count as a value, since unrelated levels can fit so small an energy by chance.", "Without the coupling, the conduction edge isn't a threefold level that lies clear of the other bands, so it gets no split-off energy."]}, "run_times": {"this_property": ["r²SCAN+SOC single point with band energies (12 atoms, 75 k-points, with a search for the band edges): 1.8 min on 16 vCPUs (Intel Xeon)."]}}